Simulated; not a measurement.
{"formula": "Ni6ZnGa5", "space_group": "Cmmm", "property": "plasma frequency and Fermi velocity", "method": {"name": "r²SCAN", "program": "The DFT code and BoltzTraP2 26.3.1", "known_error": "In our tests on 28 metals, its plasma frequencies missed the measured ones by 13% in the median and were mostly too high, most of all in the magnets Fe and FeSn, at 1.7 and 2.6 times the measured."}, "notes": ["BoltzTraP2 interpolated the bands from 4416 irreducible k-points. The sums over the Fermi surface are at 300 K, without spin–orbit coupling. The plasma frequency is Drude's, unscreened. All electrons are taken to have one mean free path λ, which isn't calculated. Correlations that make electrons heavier are left out."], "structure": {"cell": {"a": 4.067, "b": 12.216, "c": 5.732}, "sites": [["Ni", "4k", 0, 0, 0.2571], ["Ni", "8n", 0, 0.3302, 0.2499], ["Zn", "2b", 0.5, 0, 0], ["Ga", "2c", 0.5, 0, 0.5], ["Ga", "4i", 0, 0.1626, 0], ["Ga", "4j", 0, 0.1664, 0.5]], "relaxed_in": "r²SCAN", "starting_structure": "a calculated one from the Alexandria database"}, "values": {"plasma_frequency_eV": 6.71, "rms_fermi_velocity_1e5_m_per_s": 6.84, "resistivity_times_mean_free_path_1e-16_ohm_m2": 7.69, "lowest_plasma_frequency_eV": 6.63, "highest_plasma_frequency_eV": 6.85, "resistivity_times_mean_free_path_along_best_axis_1e-16_ohm_m2": 7.39, "resistivity_times_mean_free_path_along_worst_axis_1e-16_ohm_m2": 7.95}, "ground_state": {"method": "r²SCAN", "program": "dft", "energy_above_hull_meV_per_atom": 29, "magnetic_order": "none"}, "notes_on_the_results": {"notes": ["The plasma frequency is 6.85 eV along a, 6.64 along c and 6.63 along b, with a root mean square of 6.71. On their own k-mesh, these sums have 0.44 states per eV and atom at the Fermi level.", "The resistivity times λ is 7.39 × 10⁻¹⁶ Ω m² along a, 7.76 along c and 7.95 along b, with a harmonic mean of 7.69."]}, "run_times": {"this_property": ["r²SCAN single point with band energies, 13 runs (12 atoms, 320 k-points): from 10 s (bands at 102 k-points) to 32 s (bands at 1,104 k-points) on 16 vCPUs, summing to 4.5 min.", "BoltzTraP2, band interpolation and Boltzmann transport, 4 runs (12 atoms, 8 bands): from 11 s (102 irreducible k-points) to 21 s (1,632 irreducible k-points) on 4 vCPUs (AMD EPYC), summing to 55 s.", "BoltzTraP2, band interpolation and Boltzmann transport (12 atoms, 8 bands, 4,416 irreducible k-points): 73 s on 32 vCPUs (AMD EPYC).", "Together these used 1.9 vCPU-hours."]}}